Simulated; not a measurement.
{"formula": "K3SbBr6", "space_group": "P2_1/c", "property": "refractive index and optical absorption", "method": {"name": "r²SCAN+rVV10 by independent particles, moved to HSE06's gap, without excitons, local fields, phonons or spin–orbit coupling", "program": "dft", "known_error": "In our tests on 54 crystals with direct gaps over 1.2 eV, it missed the refractive index measured below the gap by 3% on average, while Abbe numbers were about a quarter too high, and absorption near the edge was often only half the measured."}, "notes": ["The onsets share the error of HSE06's gap. In our tests on 31 oxides and halides of Zn, Cd, Ga, In, Ge, Sn or Sb, HSE06's gap was nearly always narrower than the measured one, by 0.55 eV on average.", "Coordinates of k are in the reciprocal axes of the conventional cell.", "The remaining notes are on the crystal's structure and ground state.", "The gap of a halide in r²SCAN+rVV10 is typically 25 to 35% too narrow, by our tests.", "With spin–orbit coupling a gap in r²SCAN+rVV10 is usually too narrow, so it needn't be nearer the real one than the gap without."], "caution": "Some of these results are doubtful; see the notes after them.", "values": {"refractive_index_at_long_wavelengths": 1.93, "electronic_permittivity": 3.73, "refractive_index_at_589_nm": 2.02, "refractive_index_at_589_nm_by_polarisation": {"at 7° from a": 2.02, "nearly perpendicular to the ab plane": 2.02, "along b": 2.03}, "birefringence_at_long_wavelengths": 0.011, "birefringence_at_589_nm": 0.012, "abbe_number": 13, "onset_of_direct_absorption_at_1_per_μm_eV": 3.87, "onset_above_band_gap_eV": 0.07, "onset_of_direct_absorption_at_10_per_μm_eV": 3.95, "direct_absorption_at_589_nm_per_μm": 0, "efficiency_of_an_ideal_solar_cell_0.5_μm_thick_by_direct_absorption_percent": 0.1}, "structure": {"cell": {"a": 7.504, "b": 8.365, "c": 13.139, "beta": 122.99}, "sites": [["K", "2a", 0, 0, 0], ["K", "4e", 0.206, 0.0974, 0.7473], ["Sb", "2d", 0.5, 0, 0.5], ["Br", "4e", 0.1317, 0.1685, 0.4406], ["Br", "4e", 0.2734, 0.7092, 0.4272], ["Br", "4e", 0.4081, 0.0532, 0.2652]], "relaxed_in": "r²SCAN+rVV10", "starting_structure": "a calculated one from the Open Quantum Materials Database"}, "ground_state": {"method": "r²SCAN+rVV10", "program": "dft", "energy_above_hull_meV_per_atom": 13, "magnetic_order": "none"}, "notes_on_the_results": {"notes": ["Every transition is moved up by 0.48 eV, which makes the least direct gap 3.87 eV, as in HSE06. The band gap in HSE06 is 3.80 eV, and without phonons nothing is absorbed between the two.", "The transition across r²SCAN+rVV10's least direct gap, at the zone-boundary point k = (0.5, 0, 0), is allowed: its Kane energy 2|p|²/m is 1.32 eV, as a mean over polarisations. That is summed over the 2 transitions within about 0.03 eV of the lowest. Another strong transition lies only 0.04 eV higher, and isn't counted.", "The polarisations' onsets lie close together: their spread, from where one reaches 1 per μm to where all do, is 0.03 eV.", "Up to 11 eV, the mean ε₂, smoothed by 0.1 eV, has peaks of 8.9 at 4.2 eV, 9.5 at 5.8 eV and 4.3 at 8.7 eV.", "Spin–orbit coupling, which is left out, narrows the least direct gap by 0.22 eV, and may move the onsets by as much."]}, "run_times": {"this_property": ["HSE06 single point with band energies (20 atoms, 8 k-points, bands at 4 k-points): 36 s on 16 vCPUs (Intel Xeon).", "r²SCAN+rVV10 single point with independent-particle optics (20 atoms, 24 k-points, 12-point k-mesh for the optics, 202 bands, k·p interpolation between the k-points): 2.9 min on 4 vCPUs (Intel Xeon).", "r²SCAN+rVV10 single point with independent-particle optics (20 atoms, 24 k-points, 1 k-point for the optics, 48 empty bands): 28 s on 16 vCPUs (Intel Xeon).", "Together these used 29 vCPU-minutes."]}}